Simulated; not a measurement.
{"formula": "Eu6TeO12", "space_group": "R-3", "property": "electric field gradients and quadrupole couplings", "method": {"name": "r²SCAN", "program": "dft", "known_error": "In our tests on 74 crystals, none a known magnet or with a U, 83 quadrupole couplings lay typically 10% from the measured ones, but small ones can be far off, and in four salts with nearly degenerate d orbitals Fe's Mössbauer splittings were mostly 1.6 to 3 times too large."}, "notes": ["The gradients are for atoms at rest. Vzz is the tensor's principal value of largest size. A coupling is the size of eQVzz/h, for the isotope's tabulated quadrupole moment Q (Stone, IAEA, INDC(NDS)-0833, 2021). A site's number counts its element's sites in the structure's order.", "Spin–orbit coupling is left out, which can move the gradients at and beside Eu and Te. In our tests it moved some heavy elements' by next to nothing, and Bi's in Bi₂Se₃ by over half.", "The gradients are those of the magnetic state, whose order, uneven filling of the orbitals or slight distortion can give a site a gradient or an asymmetry that the structure's symmetry forbids. Where it makes a site's atoms differ, the largest is given. An NQR line leaves out the hyperfine field of that order, which would split it.", "The remaining notes are on the crystal's structure and ground state.", "r²SCAN puts Eu's filled 4f levels too high, which narrows the gap of a compound of divalent Eu or closes it, and its volume can be 5% too small. It also binds trivalent Eu too weakly, by about 0.6 eV for each Eu atom beyond its usual error, in our test against measurement.", "Beside the open 4f shell of trivalent Ce, Eu or Yb, the gap in r²SCAN usually opens at the 4f levels, and was 4 to 8 times too narrow in our tests on five oxides.", "r²SCAN can choose the wrong magnetic order, or give one to a crystal that really has none."], "caution": "Some of these results are doubtful; see the notes after them.", "structure": {"cell": {"a": 9.94, "c": 9.584}, "sites": [["Eu", "18f", 0.0459, 0.2556, 0.6495], ["Te", "3a", 0, 0, 0], ["O", "18f", 0.0325, 0.2262, 0.4023], ["O", "18f", 0.0443, 0.1834, 0.8914]], "relaxed_in": "r²SCAN", "starting_structure": "a guess, made by putting other elements into another crystal's structure, and relaxing or resizing it with learned potentials"}, "values": {"sites": {"Eu": {"Vzz_1e21_V_per_m2": null}, "Te": {"Vzz_1e21_V_per_m2": 3.56, "asymmetry": 0.0}, "O1": {"Vzz_1e21_V_per_m2": -0.39, "asymmetry": 0.84, "Vzz_axis": "at 72° to its shortest bond (to Eu)", "isotope": "17O", "quadrupole_coupling_size_MHz": 0.243, "highest_NQR_line_MHz": 0.066}, "O2": {"Vzz_1e21_V_per_m2": 10.7, "asymmetry": 0.1, "Vzz_axis": "towards a neighbouring Te", "isotope": "17O", "quadrupole_coupling_size_MHz": 6.59, "highest_NQR_line_MHz": 1.97}}}, "ground_state": {"method": "r²SCAN", "program": "dft", "energy_above_hull_meV_per_atom": 0, "magnetic_order": "ferromagnetic"}, "notes_on_the_results": {"notes": ["In 10²¹ V/m², Vzz comes out as −10.7 (asymmetry 0.69) at Eu. That isn't given as a value, since the f shell isn't half full, and this calculation can't be relied on for which of its orbitals are filled.", "By Löwdin's projections, O1's p orbital along the axis of Vzz holds 1.64 electrons, and the two across it 1.62 each on average; O2's p orbital along the axis of Vzz holds 1.49 electrons, and the two across it 1.76 each on average. These counts move charge from anions to cations, so they compare only between sites with like neighbours, and to about 0.03 electron. In our tests such counts followed large changes of a gradient, but not always those of about 10%.", "Where the asymmetry is near 1, Vzz's sign and axis say little.", "The remaining notes are on the crystal's structure and ground state.", "Its Eu has a moment of about 6 μB, which marks it as trivalent, or nearly so. The real trivalent ion has no moment in its ground state, since its orbital moment, which is left out here, cancels its spin. r²SCAN also puts its one empty majority-spin 4f level at or just above the Fermi level, which closes any real gap or makes it far too narrow."]}, "run_times": {"this_property": ["r²SCAN single point with electric field gradients (19 atoms, 192 k-points, spin-polarised): 41 s on 16 vCPUs (AMD EPYC).", "r²SCAN single point (19 atoms, 192 k-points, spin-polarised): 34 s on 16 vCPUs (AMD EPYC).", "Together these used 20 vCPU-minutes."]}}